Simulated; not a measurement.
{"material": "amorphous SiO₂/largely crystalline HfO₂ with an oxide layer of 75% W and 25% Pb", "family": "dipole layers between amorphous silica and largely crystalline hafnia", "design": {"dopant": "Pb", "codopant": "W", "share": 75}, "added_cations_1e14_per_cm2": {"Pb": 1.81, "W": 5.44}, "method": "Learned potentials made this structure. NEP89 quenched the two films, and PET-MAD relaxed them, and then, with every mass set to 25 u, melted the middle of the stack at 5000 K, held it at 3200 K for 4.5 ps, cooled it to 1400 K in 9 ps and then to 100 K, and relaxed it. r²SCAN at 500 eV (PAW, Γ point, dipole correction) then relaxed it for up to 12 steps, towards 0.12 eV/Å. Atoms tagged 0 stayed where the potentials put them, and those tagged 2 moved as one body. The undoped stacks' and crystalline oxides' values were calculated beforehand in the DFT code, with the same PAW files. A threshold shift is the vacuum step of a blank, which is the same stack with a layer of HfO₂, less this stack's.", "check_against_measurements": "This method missed its check: for six elements, differences between mean shifts were 0.32 V off, where 0.25 was allowed and predicting no change gives 0.44. That supports a large change's direction, and not its size. The other quantities are unchecked. No measured shift was compared for Pb. No measured shift was compared for W.", "limits": "There is no silicon channel, gate metal or fixed charge, and the layer was put at the interface by hand. The potentials have no explicit long-range electrostatics. PET-MAD's energies favour large dipoles more than r²SCAN's do, so it probably exaggerates differences between layers. The slab's free faces can set its gap. The melt's height is fixed by an assumed volume for each oxide, which the added thickness mostly repeats.", "note": "This is one small glass. Its step scatters from glass to glass by 0.6 to 1.2 V, depending on the layer, so only the mean of many is a prediction. A state's shares are as the DFT code divides it among the atoms, and another division would give other shares.", "zero_of_the_shifts": "The blank only adds HfO₂ to HfO₂, which should shift nothing, yet its vacuum step lies 0.26 ± 0.05 V from that of the stack with no layer, for an unknown cause. So the zero of these shifts is unsure by about that much, and those from the blank were mostly more negative than the measured ones.", "threshold_shift_of_all_cells_V": {"mean": -0.523, "standard_error": 0.065, "cells": 128, "mean_from_the_stack_with_no_layer": -0.258}, "r2SCAN": {"vacuum_step_hafnia_less_silica_eV": -2.111, "slab_gap_eV": 2.63, "highest_filled_state_shares": {"Si": 0.04, "O": 0.89, "Hf": 0.0, "W": 0.0, "Pb": 0.07}, "lowest_empty_state_shares": {"Si": 0.0, "O": 0.39, "Hf": 0.03, "W": 0.58, "Pb": 0.0}, "threshold_shift_V": 0.327, "largest_force_left_eV_per_angstrom": 0.108, "dopants": {"Pb": {"effective_coordination_number": 3.11, "oxygen_bond_angstrom": 2.345, "share_of_its_oxygens_on_Si": 0.62, "share_of_its_oxygens_on_Hf": 0.0}, "W": {"effective_coordination_number": 4.32, "oxygen_bond_angstrom": 1.829, "share_of_its_oxygens_on_Si": 0.25, "share_of_its_oxygens_on_Hf": 0.33}}, "Si_O_Si_bridges": 43, "oxygens_on_one_Si": 10, "O_O_bonds": 0}, "structure_from_the_learned_potentials": {"cell_angstrom": [10.5, 10.5, 30.0], "elements": "Si Si Si O O Si O Si O O O O O Si O Si O Si O O O Si O O Si O O O O O Si Si Si O Si Si O Si O O O O Si O Si O O O O O Si Si O O O Si Si O O O Si O O Si O O O O O O O O O O Hf O Hf Hf Hf O O Hf O O O O O O Hf Hf O Hf Hf O O Hf Hf O O Hf Hf Hf O O O Hf O Hf O Hf Hf O O O O O Hf O O Hf O O O O O O O O O O Hf O O O O O Hf O O Hf O O O Hf O O O O O O O W W O Pb O O W O W W O O W O O Pb O O O O O", "tags": "0111111110000101010111011111001000110011111001111100000000010000100101112111222211211221122121221212212121112212111211221111212112112221212222211111111111111111111111111111", "positions_angstrom": [[6.223, 4.49, 6.372], [6.042, 4.198, 9.462], [8.389, 2.552, 10.348], [3.559, 3.175, 12.626], [6.196, 0.209, 15.499], [1.191, 5.63, 10.774], [0.978, 4.938, 9.292], [9.215, 1.894, 13.328], [3.913, 9.342, 14.961], [4.187, 0.811, 5.721], [7.568, 8.087, 5.823], [6.368, 3.982, 7.899], [7.666, 4.291, 5.624], [4.548, 0.128, 15.723], [9.73, 7.758, 7.304], [3.897, 1.684, 13.222], [4.166, 2.169, 7.915], [5.541, 0.29, 11.382], [9.373, 4.705, 7.558], [2.997, 5.895, 14.558], [4.511, 0.888, 10.261], [1.166, 0.213, 12.607], [4.89, 8.663, 6.176], [0.261, 1.519, 12.953], [4.043, 8.29, 11.3], [6.672, 5.647, 9.709], [7.254, 7.75, 10.958], [8.556, 2.196, 11.909], [3.679, 10.112, 8.015], [10.27, 10.38, 7.031], [7.492, 0.151, 9.125], [9.988, 9.17, 8.045], [6.169, 7.696, 6.632], [6.127, 0.39, 8.196], [6.334, 7.226, 9.773], [4.084, 4.434, 11.592], [9.416, 6.224, 5.274], [9.2, 7.764, 5.769], [9.575, 3.511, 9.889], [2.696, 5.265, 11.35], [0.824, 9.714, 13.857], [0.219, 5.175, 11.972], [1.376, 8.788, 10.23], [8.571, 9.499, 8.722], [10.389, 3.931, 8.571], [4.757, 7.299, 10.259], [8.462, 1.439, 9.179], [6.907, 3.156, 10.327], [2.938, 9.044, 10.421], [5.078, 9.353, 11.908], [9.216, 4.729, 5.928], [3.746, 9.859, 6.394], [6.428, 7.874, 8.255], [5.076, 3.48, 5.766], [2.205, 9.547, 5.854], [0.645, 10.102, 5.698], [0.906, 2.618, 6.029], [0.977, 9.071, 8.665], [0.717, 1.18, 5.226], [4.544, 4.004, 10.066], [3.995, 2.358, 6.295], [5.842, 6.102, 6.333], [2.51, 2.918, 5.903], [4.596, 0.791, 8.677], [6.97, 0.088, 10.674], [0.59, 2.769, 7.649], [10.373, 3.712, 5.352], [0.72, 9.915, 11.26], [10.183, 8.895, 5.003], [9.99, 0.498, 15.974], [5.371, 1.287, 12.638], [5.264, 5.192, 12.315], [9.77, 4.628, 23.175], [6.261, 8.855, 19.255], [7.934, 4.816, 19.742], [3.694, 7.303, 16.651], [1.021, 0.493, 23.468], [6.27, 8.401, 24.565], [2.766, 3.155, 24.567], [6.27, 9.875, 23.175], [8.233, 3.219, 20.893], [9.792, 1.942, 20.922], [6.27, 1.903, 22.982], [6.267, 3.606, 19.428], [7.987, 8.503, 21.09], [4.518, 1.858, 24.94], [1.02, 1.863, 24.94], [4.527, 0.786, 21.206], [6.237, 2.135, 20.855], [9.77, 3.157, 24.567], [2.771, 9.878, 23.181], [9.748, 7.364, 20.851], [6.267, 3.153, 24.567], [9.786, 5.713, 19.59], [1.02, 7.111, 24.941], [9.773, 8.406, 24.569], [4.618, 10.163, 19.327], [2.77, 1.905, 22.982], [6.342, 6.124, 19.234], [4.52, 0.491, 23.467], [4.518, 5.74, 23.46], [7.996, 9.945, 19.564], [6.273, 7.151, 22.978], [4.428, 8.624, 20.883], [8.016, 1.858, 24.938], [0.926, 9.958, 19.543], [7.057, 4.853, 15.54], [2.741, 2.121, 20.779], [8.021, 7.108, 24.934], [1.019, 5.744, 23.464], [6.207, 7.503, 20.814], [1.016, 4.305, 24.993], [7.923, 6.035, 21.34], [1.154, 5.973, 21.262], [6.292, 0.849, 19.327], [4.518, 4.299, 24.988], [1.22, 4.934, 19.467], [1.007, 0.734, 21.34], [9.776, 1.907, 22.983], [2.771, 8.404, 24.567], [2.669, 0.65, 19.409], [0.779, 3.251, 20.593], [1.053, 8.53, 21.015], [7.999, 0.702, 21.3], [8.018, 4.301, 24.989], [1.604, 7.983, 15.558], [9.772, 9.878, 23.18], [9.705, 8.699, 19.329], [5.465, 7.134, 14.254], [6.269, 4.625, 23.175], [2.812, 7.438, 20.898], [3.312, 7.74, 12.664], [4.521, 7.106, 24.934], [2.769, 7.155, 22.98], [9.781, 7.157, 22.981], [8.113, 4.996, 17.677], [8.019, 5.74, 23.462], [4.466, 3.266, 21.114], [2.767, 4.627, 23.178], [8.02, 0.49, 23.467], [4.522, 9.548, 24.992], [8.019, 9.55, 24.993], [1.022, 9.553, 24.997], [4.523, 4.703, 19.625], [1.032, 7.256, 10.588], [2.705, 0.698, 12.655], [4.331, 0.022, 17.31], [0.935, 9.311, 17.39], [2.939, 6.114, 19.377], [9.795, 0.744, 19.326], [8.372, 0.728, 14.08], [8.998, 4.203, 15.994], [3.795, 7.471, 14.455], [7.823, 2.287, 16.495], [1.25, 4.463, 13.768], [10.184, 3.635, 17.146], [4.812, 4.949, 17.491], [6.398, 5.677, 17.055], [2.819, 3.59, 19.262], [0.195, 9.369, 15.562], [7.918, 0.64, 15.97], [3.972, 1.436, 14.849], [2.623, 8.594, 18.964], [2.126, 7.656, 17.372], [8.001, 10.148, 17.44], [1.138, 6.22, 17.677], [7.206, 6.195, 12.618], [4.591, 6.034, 21.295], [9.259, 3.163, 14.371], [9.825, 5.554, 15.31], [9.271, 8.454, 15.423], [6.392, 7.341, 16.723]]}, "structure_after_r2SCAN": {"cell_angstrom": [10.5, 10.5, 30.0], "elements": "Si Si Si O O Si O Si O O O O O Si O Si O Si O O O Si O O Si O O O O O Si Si Si O Si Si O Si O O O O Si O Si O O O O O Si Si O O O Si Si O O O Si O O Si O O O O O O O O O O Hf O Hf Hf Hf O O Hf O O O O O O Hf Hf O Hf Hf O O Hf Hf O O Hf Hf Hf O O O Hf O Hf O Hf Hf O O O O O Hf O O Hf O O O O O O O O O O Hf O O O O O Hf O O Hf O O O Hf O O O O O O O W W O Pb O O W O W W O O W O O Pb O O O O O", "tags": "0111111110000101010111011111001000110011111001111100000000010000100101112111222211211221122121221212212121112212111211221111212112112221212222211111111111111111111111111111", "positions_angstrom": [[6.223, 4.49, 6.372], [6.061, 4.199, 9.454], [8.391, 2.549, 10.316], [3.606, 3.155, 12.562], [6.171, 0.231, 15.351], [1.208, 5.608, 10.746], [0.997, 4.922, 9.27], [9.277, 1.768, 13.238], [3.957, 9.257, 14.761], [4.187, 0.811, 5.721], [7.568, 8.087, 5.823], [6.368, 3.982, 7.899], [7.666, 4.291, 5.624], [4.527, 0.052, 15.541], [9.73, 7.758, 7.304], [3.926, 1.661, 13.136], [4.166, 2.169, 7.915], [5.574, 0.262, 11.357], [9.373, 4.705, 7.558], [3.168, 5.736, 14.346], [4.535, 0.885, 10.261], [1.253, 0.16, 12.5], [4.89, 8.663, 6.176], [0.316, 1.425, 12.868], [4.062, 8.261, 11.236], [6.724, 5.635, 9.709], [7.287, 7.752, 10.928], [8.584, 2.166, 11.87], [3.679, 10.112, 8.015], [10.27, 10.38, 7.031], [7.498, 0.156, 9.1], [9.988, 9.17, 8.045], [6.169, 7.696, 6.632], [6.127, 0.39, 8.196], [6.365, 7.211, 9.755], [4.119, 4.42, 11.54], [9.416, 6.224, 5.274], [9.2, 7.764, 5.769], [9.582, 3.512, 9.891], [2.702, 5.215, 11.338], [1.016, 9.627, 13.735], [0.237, 5.153, 11.943], [1.409, 8.75, 10.188], [8.571, 9.499, 8.722], [10.389, 3.931, 8.571], [4.788, 7.246, 10.234], [8.451, 1.457, 9.132], [6.912, 3.156, 10.332], [2.972, 9.013, 10.349], [5.094, 9.321, 11.854], [9.216, 4.729, 5.928], [3.746, 9.859, 6.394], [6.428, 7.874, 8.255], [5.076, 3.48, 5.766], [2.205, 9.547, 5.854], [0.645, 10.102, 5.698], [0.906, 2.618, 6.029], [0.977, 9.071, 8.665], [0.717, 1.18, 5.226], [4.55, 4.008, 10.009], [3.995, 2.358, 6.295], [5.842, 6.102, 6.333], [2.51, 2.918, 5.903], [4.596, 0.791, 8.677], [7.005, 0.08, 10.658], [0.59, 2.769, 7.649], [10.373, 3.712, 5.352], [0.743, 9.878, 11.186], [10.183, 8.895, 5.003], [9.995, 0.18, 15.827], [5.417, 1.252, 12.621], [5.318, 5.158, 12.241], [9.689, 4.347, 22.817], [6.16, 8.579, 18.936], [7.855, 4.546, 19.476], [3.788, 7.136, 16.443], [0.94, 0.212, 23.11], [6.189, 8.12, 24.206], [2.685, 2.874, 24.209], [6.189, 9.594, 22.817], [8.133, 2.93, 20.575], [9.707, 1.668, 20.568], [6.188, 1.622, 22.624], [6.19, 3.352, 19.078], [7.912, 8.212, 20.74], [4.437, 1.577, 24.582], [0.939, 1.582, 24.582], [4.452, 0.517, 20.881], [6.155, 1.868, 20.497], [9.689, 2.876, 24.209], [2.69, 9.597, 22.823], [9.705, 7.098, 20.507], [6.186, 2.873, 24.208], [9.692, 5.446, 19.318], [0.939, 6.83, 24.582], [9.692, 8.125, 24.211], [4.526, 9.89, 19.071], [2.689, 1.624, 22.623], [6.269, 5.846, 18.87], [4.438, 0.21, 23.108], [4.436, 5.459, 23.102], [7.917, 9.654, 19.239], [6.192, 6.871, 22.62], [4.369, 8.328, 20.637], [7.935, 1.578, 24.58], [0.855, 9.702, 19.236], [7.21, 4.554, 15.312], [2.617, 1.903, 20.418], [7.94, 6.828, 24.576], [0.938, 5.464, 23.106], [6.12, 7.228, 20.471], [0.935, 4.024, 24.635], [7.807, 5.767, 21.022], [1.138, 5.677, 20.849], [6.234, 0.572, 19.009], [4.437, 4.019, 24.63], [1.073, 4.619, 18.938], [0.908, 0.471, 21.004], [9.695, 1.627, 22.625], [2.69, 8.123, 24.209], [2.57, 0.434, 19.096], [0.681, 2.97, 20.186], [0.994, 8.254, 20.686], [7.934, 0.416, 20.961], [7.937, 4.02, 24.631], [1.702, 7.745, 15.334], [9.691, 9.597, 22.822], [9.647, 8.432, 19.007], [5.546, 7.124, 14.031], [6.188, 4.344, 22.817], [2.738, 7.122, 20.532], [3.289, 7.686, 12.557], [4.44, 6.826, 24.575], [2.688, 6.874, 22.622], [9.699, 6.876, 22.623], [8.113, 4.78, 17.458], [7.938, 5.459, 23.104], [4.367, 2.991, 20.702], [2.686, 4.347, 22.82], [7.938, 0.209, 23.109], [4.441, 9.267, 24.634], [7.937, 9.269, 24.634], [0.941, 9.273, 24.639], [4.433, 4.432, 19.208], [1.064, 7.226, 10.561], [2.768, 0.69, 12.499], [4.268, -0.128, 17.105], [0.979, 9.006, 17.163], [2.867, 5.924, 18.846], [9.718, 0.468, 18.984], [8.413, 0.583, 13.939], [9.118, 4.023, 15.916], [3.871, 7.363, 14.302], [8.004, 2.066, 16.478], [1.378, 4.369, 13.633], [10.331, 3.619, 17.203], [4.794, 4.681, 17.079], [6.407, 5.404, 16.76], [2.722, 3.36, 18.869], [0.26, 9.106, 15.324], [7.935, 0.469, 15.796], [3.915, 1.387, 14.755], [2.66, 8.396, 18.734], [2.191, 7.387, 17.17], [7.962, 9.796, 17.127], [1.014, 6.059, 17.322], [7.312, 6.115, 12.486], [4.474, 5.731, 20.898], [9.401, 2.963, 14.352], [9.89, 5.379, 15.222], [9.389, 8.16, 15.008], [6.455, 7.062, 16.409]]}, "run_times": ["melt and quench of 2 cells with the learned potential PET-MAD, 64 runs (172 atoms): 2,232 to 5,396 s each on 4 vCPUs (AMD EPYC, Intel Xeon).", "r²SCAN relaxation, 128 runs (172 atoms): 120 to 1,000 s each on 16 vCPUs (AMD EPYC, Intel Xeon).", "HSE06 single point, 4 runs (172 atoms): 479 to 562 s each on 16 vCPUs (AMD EPYC)."]}